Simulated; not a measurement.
{"formula": "Ag4TeO5", "space_group": "I4/m", "property": "shifts of the vibrations at Γ with pressure", "method": {"name": "harmonic modes at Γ, from force constants by perturbation theory in r²SCAN, in cells with 1% less and more volume, with the shape and atoms relaxed", "program": "The DFT code, with our own scripts for the modes and their slopes", "known_error": "In our tests on 14 insulators without moments, half of 62 measured slopes, all under 10 cm⁻¹ per GPa, were met within 0.4, and nine in ten within 1.1."}, "notes": ["A Grüneisen parameter is −d ln ν/d ln V, and a slope is that times the frequency over the bulk modulus, both at zero pressure and 0 K.", "In our tests, two codes' Grüneisen parameters differed by up to 0.15 for lines above 170 cm⁻¹, and mostly by up to 0.4 for those from 90 to 150, and none under 90 was compared. For a line near 90 cm⁻¹ that pressure softens fast, they were −5.9 and −4.4.", "Polar modes are taken at their transverse frequencies.", "The values leave out spin–orbit coupling.", "The remaining notes are on the crystal's structure and ground state.", "r²SCAN puts Cu's and Ag's filled d levels too high, so such a compound's gap is typically 0.8 to 1.5 eV too narrow, and can close."], "structure": {"cell": {"a": 8.395, "c": 3.901}, "sites": [["Ag", "8h", 0.142, 0.3822, 0], ["Te", "2a", 0, 0, 0], ["O", "2b", 0, 0, 0.5], ["O", "8h", 0.0848, 0.7866, 0]], "relaxed_in": "r²SCAN", "starting_structure": "a calculated one from the Alexandria database"}, "values": {"highest_mode_slope_cm-1_per_GPa": 5.1, "highest_mode_gruneisen_parameter": 0.65, "least_gruneisen_parameter_of_modes_from_50_cm-1": 0.21, "modes": [{"frequency_cm-1": 78, "symmetry": "Ag", "allowed_in": "Raman", "gruneisen_parameter": 2.8, "slope_cm-1_per_GPa": 2.5, "kinetic_energy_and_motion": "Ag 95%"}, {"frequency_cm-1": 79, "symmetry": "Eg", "allowed_in": "Raman", "gruneisen_parameter": 4.5, "slope_cm-1_per_GPa": 4.1, "kinetic_energy_and_motion": "Ag 97%"}, {"frequency_cm-1": 86, "symmetry": "Eu", "allowed_in": "infrared", "gruneisen_parameter": 4.8, "slope_cm-1_per_GPa": 4.7, "kinetic_energy_and_motion": "Ag 82%"}, {"frequency_cm-1": 86, "symmetry": "Bg", "allowed_in": "Raman", "gruneisen_parameter": 6.0, "slope_cm-1_per_GPa": 6.0, "kinetic_energy_and_motion": "Ag 100%"}, {"frequency_cm-1": 90, "symmetry": "Au", "allowed_in": "infrared", "gruneisen_parameter": 3.6, "slope_cm-1_per_GPa": 3.8, "kinetic_energy_and_motion": "Te 60%, Ag 30%"}, {"frequency_cm-1": 90, "symmetry": "Bu", "allowed_in": "neither Raman nor infrared", "gruneisen_parameter": 5.7, "slope_cm-1_per_GPa": 5.9, "kinetic_energy_and_motion": "Ag 95%"}, {"frequency_cm-1": 101, "symmetry": "Ag", "allowed_in": "Raman", "gruneisen_parameter": 4.2, "slope_cm-1_per_GPa": 4.9, "kinetic_energy_and_motion": "Ag 89%"}, {"frequency_cm-1": 120, "symmetry": "Bg", "allowed_in": "Raman", "gruneisen_parameter": 0.9, "slope_cm-1_per_GPa": 1.2, "kinetic_energy_and_motion": "Ag 99%"}, {"frequency_cm-1": 136, "symmetry": "Eu", "allowed_in": "infrared", "gruneisen_parameter": 0.5, "slope_cm-1_per_GPa": 0.8, "kinetic_energy_and_motion": "Ag 46%, O 30%, Te 24%"}, {"frequency_cm-1": 177, "symmetry": "Ag", "allowed_in": "Raman", "gruneisen_parameter": 0.96, "slope_cm-1_per_GPa": 2.0, "kinetic_energy_and_motion": "O 84%, Ag 16%"}, {"frequency_cm-1": 238, "symmetry": "Eu", "allowed_in": "infrared", "gruneisen_parameter": 0.34, "slope_cm-1_per_GPa": 0.9, "kinetic_energy_and_motion": "O 90%"}, {"frequency_cm-1": 295, "symmetry": "Au", "allowed_in": "infrared", "gruneisen_parameter": 1.31, "slope_cm-1_per_GPa": 4.5, "kinetic_energy_and_motion": "O 80%, Te 18%"}, {"frequency_cm-1": 335, "symmetry": "Bu", "allowed_in": "neither Raman nor infrared", "gruneisen_parameter": 1.11, "slope_cm-1_per_GPa": 4.3, "kinetic_energy_and_motion": "O 95%"}, {"frequency_cm-1": 339, "symmetry": "Eu", "allowed_in": "infrared", "gruneisen_parameter": 0.21, "slope_cm-1_per_GPa": 0.8, "kinetic_energy_and_motion": "O 72%, Te 27%"}, {"frequency_cm-1": 353, "symmetry": "Eg", "allowed_in": "Raman", "gruneisen_parameter": 1.26, "slope_cm-1_per_GPa": 5.2, "kinetic_energy_and_motion": "O 97%"}, {"frequency_cm-1": 414, "symmetry": "Bg", "allowed_in": "Raman", "gruneisen_parameter": 0.31, "slope_cm-1_per_GPa": 1.5, "kinetic_energy_and_motion": "O 99%"}, {"frequency_cm-1": 535, "symmetry": "Bg", "allowed_in": "Raman", "gruneisen_parameter": 0.89, "slope_cm-1_per_GPa": 5.5, "kinetic_energy_and_motion": "O 100%; stretches Te–O"}, {"frequency_cm-1": 588, "symmetry": "Eu", "allowed_in": "infrared", "gruneisen_parameter": 0.78, "slope_cm-1_per_GPa": 5.3, "kinetic_energy_and_motion": "O 89%; stretches Te–O"}, {"frequency_cm-1": 633, "symmetry": "Ag", "allowed_in": "Raman", "gruneisen_parameter": 0.73, "slope_cm-1_per_GPa": 5.3, "kinetic_energy_and_motion": "O 100%; stretches Te–O"}, {"frequency_cm-1": 684, "symmetry": "Au", "allowed_in": "infrared", "gruneisen_parameter": 0.65, "slope_cm-1_per_GPa": 5.1, "kinetic_energy_and_motion": "O 97%; stretches Te–O"}], "bulk_modulus_GPa": 86, "percent_change_of_axes_for_1_percent_of_volume": {"a": 0.47, "c": 0.07}}, "ground_state": {"method": "r²SCAN", "program": "dft", "energy_above_hull_meV_per_atom": 18, "magnetic_order": "none"}, "notes_on_the_results": {"notes": ["A separate calculation of its harmonic spectrum, by frozen waves, found no imaginary mode at its own wavevectors.", "The remaining notes are on the crystal's structure and ground state.", "Another structure of this formula, one from the Materials Project in space group C2/c, lies 8 meV per atom below the crystal."]}, "run_times": {"this_property": ["r²SCAN relaxation in a fixed cell, 5 runs (10 atoms, 320 k-points): from 4 s (1 step) to 9 s (4 steps) on 16 vCPUs (AMD EPYC), summing to 34 s.", "r²SCAN DFPT Γ-point phonons with their ground state, 3 runs (10 atoms, 320 k-points): 39 to 43 s each on 16 vCPUs (AMD EPYC), summing to 2.1 min.", "Together these used 42 vCPU-minutes."]}}